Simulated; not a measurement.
{"material": "amorphous SiO₂/largely crystalline HfO₂ with an oxide layer of 50% Po and 50% Ta", "family": "dipole layers between amorphous silica and largely crystalline hafnia", "design": {"dopant": "Po", "codopant": "Ta", "share": 50}, "added_cations_1e14_per_cm2": {"Po": 3.63, "Ta": 3.63}, "method": "Learned potentials made this structure. NEP89 quenched the two films, and PET-MAD relaxed them, and then, with every mass set to 25 u, melted the middle of the stack at 5000 K, held it at 3200 K for 4.5 ps, cooled it to 1400 K in 9 ps and then to 100 K, and relaxed it. r²SCAN at 500 eV (PAW, Γ point, dipole correction) then relaxed it for up to 12 steps, towards 0.12 eV/Å. Atoms tagged 0 stayed where the potentials put them, and those tagged 2 moved as one body. The undoped stacks' and crystalline oxides' values were calculated beforehand in the DFT code, with the same PAW files. A threshold shift is the vacuum step of a blank, which is the same stack with a layer of HfO₂, less this stack's.", "check_against_measurements": "This method missed its check: for six elements, differences between mean shifts were 0.32 V off, where 0.25 was allowed and predicting no change gives 0.44. That supports a large change's direction, and not its size. The other quantities are unchecked. No measured shift was compared for Po.", "limits": "There is no silicon channel, gate metal or fixed charge, and the layer was put at the interface by hand. The potentials have no explicit long-range electrostatics. PET-MAD's energies favour large dipoles more than r²SCAN's do, so it probably exaggerates differences between layers. The slab's free faces can set its gap. The melt's height is fixed by an assumed volume for each oxide, which the added thickness mostly repeats.", "note": "This is one small glass. Its step scatters from glass to glass by 0.6 to 1.2 V, depending on the layer, so only the mean of many is a prediction. A state's shares are as the DFT code divides it among the atoms, and another division would give other shares.", "zero_of_the_shifts": "The blank only adds HfO₂ to HfO₂, which should shift nothing, yet its vacuum step lies 0.26 ± 0.05 V from that of the stack with no layer, for an unknown cause. So the zero of these shifts is unsure by about that much, and those from the blank were mostly more negative than the measured ones.", "threshold_shift_of_all_cells_V": {"mean": -0.796, "standard_error": 0.076, "cells": 125, "mean_from_the_stack_with_no_layer": -0.512}, "r2SCAN": {"vacuum_step_hafnia_less_silica_eV": -0.514, "slab_gap_eV": 3.327, "highest_filled_state_shares": {"Si": 0.0, "O": 0.96, "Hf": 0.04, "Ta": 0.0, "Po": 0.0}, "lowest_empty_state_shares": {"Si": 0.01, "O": 0.45, "Hf": 0.04, "Ta": 0.13, "Po": 0.37}, "threshold_shift_V": -0.879, "largest_force_left_eV_per_angstrom": 0.088, "dopants": {"Po": {"effective_coordination_number": 3.53, "oxygen_bond_angstrom": 2.052, "share_of_its_oxygens_on_Si": 0.2, "share_of_its_oxygens_on_Hf": 0.53}, "Ta": {"effective_coordination_number": 4.78, "oxygen_bond_angstrom": 1.922, "share_of_its_oxygens_on_Si": 0.11, "share_of_its_oxygens_on_Hf": 0.5}}, "Si_O_Si_bridges": 45, "oxygens_on_one_Si": 6, "O_O_bonds": 0}, "structure_from_the_learned_potentials": {"cell_angstrom": [10.5, 10.5, 29.0], "elements": "Si O O O O O O O O O Si Si O Si O O O O O Si O O Si Si Si O O Si O O O O O Si Si Si Si O O O Si O Si O O Si O Si O O O O O O O Si Si O O Si O Si Si O O Si O O O O O Si Hf Hf O Hf Hf O O O Hf O Hf O O O O O O O O O O O Hf Hf O O O O O O O O O O O Hf O O O Hf O Hf Hf O Hf O O Hf O Hf Hf O O Hf O O Hf O O Hf Hf O Hf O O O Hf O Hf O O Hf Ta O O O O O O Po O Po O Ta O O Ta O O O O Po O Ta Po O O O", "tags": "01001000000011111010000110011010001111010101011010101011001001100001111011121212221222222221112211222112122112121211121212221112211121211112122111111111111111111111111111", "positions_angstrom": [[1.001, 0.464, 6.045], [0.574, 9.061, 9.815], [0.733, 9.462, 5.419], [10.414, 1.648, 5.704], [2.722, 7.836, 10.576], [9.079, 9.995, 8.383], [3.467, 5.588, 7.258], [7.79, 6.24, 5.057], [2.524, 7.428, 5.432], [0.857, 7.606, 7.37], [3.625, 1.691, 6.509], [9.263, 5.832, 5.64], [5.363, 0.3, 17.625], [3.906, 8.862, 11.019], [7.441, 5.923, 17.564], [8.054, 4.339, 12.463], [7.12, 6.428, 11.485], [1.061, 4.887, 7.607], [9.517, 1.71, 12.274], [0.24, 6.236, 8.0], [2.949, 3.075, 6.996], [9.174, 3.035, 7.737], [0.988, 7.881, 5.768], [7.141, 4.81, 11.207], [1.965, 3.925, 10.859], [4.939, 6.402, 5.109], [7.831, 2.153, 5.679], [9.824, 2.176, 10.739], [0.433, 6.486, 9.592], [4.55, 7.909, 7.19], [4.999, 1.74, 10.148], [6.599, 3.22, 7.737], [0.977, 0.293, 7.651], [2.572, 4.368, 7.87], [8.852, 4.754, 13.87], [0.084, 10.307, 8.914], [1.051, 6.094, 12.859], [7.405, 8.893, 10.233], [10.41, 6.859, 5.048], [5.212, 8.127, 11.679], [3.802, 6.824, 6.224], [5.681, 4.056, 11.199], [9.294, 2.764, 6.113], [7.714, 4.711, 9.652], [5.089, 1.95, 5.841], [6.432, 7.656, 10.73], [2.695, 4.246, 9.443], [7.906, 3.385, 8.714], [0.428, 3.382, 10.726], [3.947, 0.714, 7.742], [3.517, 9.806, 12.247], [9.305, 6.053, 7.264], [0.097, 0.99, 9.981], [6.349, 5.993, 7.219], [1.896, 5.277, 11.739], [4.7, 2.735, 11.438], [7.565, 9.588, 8.713], [6.233, 4.165, 5.282], [0.555, 7.431, 12.011], [6.339, 5.727, 5.613], [6.504, 0.295, 8.487], [4.954, 0.556, 9.031], [1.093, 7.695, 10.484], [2.498, 0.951, 5.598], [7.126, 8.416, 7.694], [6.422, 2.822, 6.15], [9.533, 4.225, 5.388], [10.36, 5.185, 13.4], [5.646, 7.057, 9.458], [3.059, 2.904, 11.452], [4.404, 9.709, 9.745], [5.906, 7.376, 7.924], [1.889, 2.236, 19.961], [5.418, 6.27, 17.233], [1.983, 0.544, 19.073], [8.791, 7.293, 23.524], [5.285, 3.852, 19.72], [1.787, 8.547, 21.939], [5.261, 5.122, 15.42], [1.79, 0.573, 22.134], [3.54, 9.96, 22.423], [5.29, 8.548, 21.941], [8.693, 2.328, 19.556], [0.043, 6.143, 23.947], [3.54, 3.336, 23.894], [8.79, 5.821, 22.138], [0.04, 8.583, 23.896], [5.288, 3.297, 21.938], [7.036, 3.335, 23.894], [7.039, 8.586, 23.899], [3.541, 0.896, 23.948], [3.893, 9.71, 20.279], [6.644, 2.124, 19.849], [2.905, 7.342, 19.758], [3.54, 4.708, 22.423], [0.04, 9.958, 22.426], [2.703, 3.459, 15.916], [5.54, 4.054, 17.753], [0.041, 3.335, 23.892], [7.039, 0.896, 23.952], [1.79, 3.298, 21.938], [9.095, 3.99, 18.512], [3.634, 6.959, 16.091], [3.541, 6.146, 23.95], [3.356, 4.537, 20.346], [8.789, 8.548, 21.941], [5.292, 0.572, 22.134], [1.887, 9.175, 19.631], [10.476, 2.098, 20.344], [5.289, 5.822, 22.134], [4.522, 9.711, 14.949], [7.04, 9.958, 22.428], [10.496, 9.374, 20.304], [1.792, 7.293, 23.521], [5.277, 7.828, 19.934], [4.955, 2.24, 12.949], [8.632, 5.726, 19.488], [8.789, 0.571, 22.138], [5.567, 2.434, 15.548], [5.291, 2.043, 23.521], [5.06, 5.985, 19.189], [8.79, 2.044, 23.523], [5.289, 7.293, 23.524], [7.038, 6.147, 23.948], [1.662, 3.636, 18.551], [5.316, 0.631, 19.546], [5.323, 8.269, 17.99], [0.041, 0.896, 23.948], [1.791, 2.045, 23.521], [0.063, 5.408, 20.302], [8.223, 5.947, 14.763], [1.891, 5.647, 19.486], [7.038, 4.709, 22.423], [4.033, 2.141, 19.798], [0.041, 4.709, 22.422], [1.971, 9.058, 15.137], [1.18, 10.332, 12.87], [7.22, 0.047, 15.508], [8.643, 8.961, 19.482], [1.793, 5.823, 22.131], [8.441, 7.235, 16.436], [3.536, 8.587, 23.893], [8.789, 3.297, 21.939], [8.881, 0.52, 16.741], [2.86, 10.175, 13.984], [9.432, 7.293, 18.478], [8.385, 2.39, 9.983], [10.34, 7.357, 15.757], [1.5, 8.646, 17.742], [7.097, 4.633, 20.346], [8.168, 9.115, 17.329], [0.767, 3.601, 16.687], [8.92, 0.438, 18.829], [7.104, 3.623, 16.284], [1.598, 5.96, 17.507], [1.603, 7.51, 16.317], [9.881, 0.204, 14.974], [6.448, 7.7, 15.839], [5.874, 9.559, 16.278], [0.098, 1.746, 16.993], [2.867, 1.454, 14.422], [3.71, 4.521, 13.529], [7.299, 7.35, 19.978], [9.734, 10.319, 13.075], [8.93, 3.434, 14.825], [4.058, 2.963, 14.604], [4.225, 6.38, 14.164], [6.795, 9.807, 20.245], [2.012, 6.539, 14.11], [7.755, 2.041, 17.348]]}, "structure_after_r2SCAN": {"cell_angstrom": [10.5, 10.5, 29.0], "elements": "Si O O O O O O O O O Si Si O Si O O O O O Si O O Si Si Si O O Si O O O O O Si Si Si Si O O O Si O Si O O Si O Si O O O O O O O Si Si O O Si O Si Si O O Si O O O O O Si Hf Hf O Hf Hf O O O Hf O Hf O O O O O O O O O O O Hf Hf O O O O O O O O O O O Hf O O O Hf O Hf Hf O Hf O O Hf O Hf Hf O O Hf O O Hf O O Hf Hf O Hf O O O Hf O Hf O O Hf Ta O O O O O O Po O Po O Ta O O Ta O O O O Po O Ta Po O O O", "tags": "01001000000011111010000110011010001111010101011010101011001001100001111011121212221222222221112211222112122112121211121212221112211121211112122111111111111111111111111111", "positions_angstrom": [[1.001, 0.464, 6.045], [0.585, 9.085, 9.803], [0.733, 9.462, 5.419], [10.414, 1.648, 5.704], [2.717, 7.852, 10.587], [9.079, 9.995, 8.383], [3.467, 5.588, 7.258], [7.79, 6.24, 5.057], [2.524, 7.428, 5.432], [0.857, 7.606, 7.37], [3.625, 1.691, 6.509], [9.263, 5.832, 5.64], [5.274, 0.386, 17.409], [3.906, 8.897, 10.982], [7.297, 5.991, 17.349], [7.946, 4.266, 12.399], [7.088, 6.416, 11.474], [1.061, 4.887, 7.607], [9.426, 1.655, 12.251], [0.24, 6.236, 8.0], [2.949, 3.075, 6.996], [9.174, 3.035, 7.737], [0.988, 7.881, 5.768], [7.064, 4.8, 11.154], [1.902, 3.919, 10.835], [4.939, 6.402, 5.109], [7.831, 2.153, 5.679], [9.768, 2.172, 10.746], [0.416, 6.509, 9.584], [4.55, 7.909, 7.19], [4.944, 1.73, 10.114], [6.599, 3.22, 7.737], [0.977, 0.293, 7.651], [2.572, 4.368, 7.87], [8.756, 4.733, 13.772], [0.078, 10.324, 8.912], [0.951, 6.096, 12.788], [7.401, 8.887, 10.23], [10.41, 6.859, 5.048], [5.188, 8.135, 11.668], [3.802, 6.824, 6.224], [5.601, 4.065, 11.094], [9.294, 2.764, 6.113], [7.704, 4.723, 9.626], [5.089, 1.95, 5.841], [6.415, 7.659, 10.728], [2.673, 4.245, 9.44], [7.906, 3.385, 8.714], [0.362, 3.388, 10.718], [3.947, 0.714, 7.742], [3.537, 9.942, 12.118], [9.305, 6.053, 7.264], [0.057, 1.006, 9.97], [6.349, 5.993, 7.219], [1.812, 5.298, 11.669], [4.63, 2.742, 11.384], [7.565, 9.588, 8.713], [6.233, 4.165, 5.282], [0.509, 7.48, 11.981], [6.339, 5.727, 5.613], [6.504, 0.295, 8.487], [4.953, 0.543, 9.016], [1.091, 7.716, 10.467], [2.498, 0.951, 5.598], [7.126, 8.416, 7.694], [6.422, 2.822, 6.15], [9.533, 4.225, 5.388], [10.233, 5.197, 13.258], [5.644, 7.05, 9.452], [2.98, 2.879, 11.414], [4.442, 9.656, 9.672], [5.906, 7.376, 7.924], [1.722, 2.319, 19.74], [5.273, 6.346, 17.049], [1.813, 0.638, 18.842], [8.615, 7.389, 23.284], [5.114, 3.931, 19.52], [1.612, 8.644, 21.699], [5.177, 5.174, 15.255], [1.615, 0.669, 21.894], [3.364, 10.056, 22.183], [5.114, 8.644, 21.701], [8.522, 2.39, 19.285], [-0.133, 6.24, 23.707], [3.364, 3.433, 23.654], [8.614, 5.917, 21.897], [-0.136, 8.679, 23.656], [5.113, 3.393, 21.698], [6.86, 3.432, 23.653], [6.864, 8.682, 23.659], [3.366, 0.993, 23.708], [3.73, 9.785, 20.024], [6.485, 2.197, 19.631], [2.706, 7.424, 19.489], [3.365, 4.804, 22.183], [-0.136, 10.054, 22.185], [2.599, 3.654, 15.732], [5.449, 4.126, 17.569], [-0.135, 3.431, 23.652], [6.863, 0.992, 23.712], [1.615, 3.394, 21.698], [8.893, 4.086, 18.23], [3.501, 6.99, 15.961], [3.365, 6.242, 23.71], [3.176, 4.617, 20.103], [8.614, 8.644, 21.701], [5.116, 0.668, 21.893], [1.716, 9.269, 19.386], [10.3, 2.21, 20.078], [5.113, 5.918, 21.894], [4.508, 9.752, 14.786], [6.864, 10.055, 22.187], [10.337, 9.44, 20.069], [1.616, 7.389, 23.281], [5.111, 7.914, 19.722], [4.896, 2.239, 12.879], [8.457, 5.806, 19.264], [8.613, 0.668, 21.898], [5.528, 2.542, 15.419], [5.115, 2.14, 23.281], [4.876, 6.066, 18.986], [8.614, 2.14, 23.283], [5.114, 7.39, 23.283], [6.863, 6.243, 23.707], [1.492, 3.71, 18.31], [5.152, 0.714, 19.329], [5.224, 8.34, 17.777], [-0.135, 0.992, 23.708], [1.616, 2.141, 23.281], [-0.117, 5.486, 20.052], [8.098, 5.934, 14.628], [1.715, 5.719, 19.25], [6.863, 4.805, 22.183], [3.872, 2.226, 19.552], [-0.135, 4.805, 22.182], [1.96, 9.028, 14.841], [1.2, 10.529, 12.727], [7.15, 0.19, 15.282], [8.476, 9.038, 19.295], [1.617, 5.919, 21.891], [8.3, 7.317, 16.229], [3.36, 8.683, 23.653], [8.614, 3.394, 21.699], [8.796, 0.573, 16.518], [2.872, 10.29, 13.864], [9.256, 7.393, 18.236], [8.338, 2.384, 9.97], [10.189, 7.469, 15.502], [1.338, 8.773, 17.478], [6.933, 4.714, 20.109], [7.899, 9.186, 17.107], [0.641, 3.66, 16.444], [8.798, 0.469, 18.596], [7.048, 3.727, 16.203], [1.376, 6.043, 17.277], [1.451, 7.579, 16.099], [9.814, -0.046, 14.839], [6.316, 7.74, 15.592], [5.873, 9.644, 16.115], [0.006, 1.806, 16.695], [2.841, 1.529, 14.459], [3.722, 4.584, 13.331], [7.13, 7.422, 19.754], [9.794, 10.256, 12.92], [8.887, 3.461, 14.767], [4.014, 3.08, 14.514], [4.108, 6.438, 14.057], [6.623, 9.885, 20.014], [1.897, 6.471, 14.056], [7.691, 2.098, 17.176]]}, "run_times": ["melt and quench of 2 cells with the learned potential PET-MAD, 64 runs (170 atoms): 2,126 to 9,686 s each on 4 vCPUs (AMD EPYC, Intel Xeon).", "r²SCAN relaxation, 126 runs (170 atoms): 477 to 2,727 s each on 16 vCPUs (AMD EPYC, Intel Xeon).", "HSE06 single point, 4 runs (170 atoms): 732 to 1,342 s each on 16 vCPUs (AMD EPYC, Intel Xeon)."]}